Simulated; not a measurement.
{"formula": "NaFe2(HPO4)(PO4)", "space_group": "P-1", "property": "refractive index and optical absorption", "method": {"name": "r²SCAN+U by independent particles, moved to HSE06's gap, without excitons, local fields, phonons or spin–orbit coupling", "program": "dft", "known_error": "We have no test on magnets, and in our tests on 54 other crystals with direct gaps over 1.2 eV, it missed the refractive index measured below the gap by 3% on average."}, "notes": ["In a magnet one shift for all transitions is crude, and those within an ion's own shell, which colour many such crystals, are missing.", "The onsets share the error of HSE06's gap. In our tests on 44 magnetic insulators of 3d metals, HSE06 missed the measured gap, mostly an edge of absorption, by 0.7 eV on average, and was usually too wide.", "The remaining notes are on the crystal's structure and ground state.", "In our tests on oxides, the gap in r²SCAN with a U missed measured ones by 0.5 eV on average, and was about as often too wide as too narrow.", "r²SCAN+U can choose the wrong magnetic order, or give one to a crystal that really has none."], "structure": {"cell": {"a": 5.192, "b": 8.501, "c": 8.866, "alpha": 94.53, "beta": 100.69, "gamma": 105.28}, "sites": [["Na", "2i", 0.0745, 0.313, 0.3133], ["Fe", "2i", 0.1839, 0.8804, 0.0931], ["Fe", "2i", 0.2779, 0.396, 0.7271], ["H", "2i", 0.4256, 0.9383, 0.624], ["P", "2i", 0.3517, 0.7473, 0.4263], ["P", "2i", 0.3781, 0.2571, 0.063], ["O", "2i", 0.1001, 0.6005, 0.365], ["O", "2i", 0.2069, 0.2587, 0.899], ["O", "2i", 0.1895, 0.1185, 0.1289], ["O", "2i", 0.3034, 0.8238, 0.584], ["O", "2i", 0.348, 0.7736, 0.9469], ["O", "2i", 0.38, 0.8792, 0.3171], ["O", "2i", 0.3893, 0.3085, 0.5396], ["O", "2i", 0.4167, 0.4178, 0.166]], "relaxed_in": "r²SCAN+U (U = 2.5 eV on Fe)", "starting_structure": "a calculated one from the Materials Project"}, "values": {"refractive_index_at_long_wavelengths": 1.59, "electronic_permittivity": 2.53, "refractive_index_at_589_nm": 1.61, "refractive_index_at_589_nm_by_polarisation": {"at 14° from c": 1.59, "at 29° from a": 1.6, "at 49° from b": 1.62}, "birefringence_at_long_wavelengths": 0.032, "birefringence_at_589_nm": 0.033, "abbe_number": 52, "onset_of_direct_absorption_at_1_per_μm_eV": 4.36, "onset_above_band_gap_eV": 0.62, "onset_of_direct_absorption_at_10_per_μm_eV": 6.67, "direct_absorption_at_589_nm_per_μm": 0, "efficiency_of_an_ideal_solar_cell_0.5_μm_thick_by_direct_absorption_percent": 0.0}, "ground_state": {"method": "r²SCAN+U", "program": "dft", "energy_above_hull_meV_per_atom": 22, "magnetic_order": "ferrimagnetic"}, "notes_on_the_results": {"notes": ["Every transition is moved up by 0.69 eV, which makes the least direct gap 3.83 eV, as in HSE06. The band gap in HSE06 is 3.74 eV, and without a phonon or the flip of a spin nothing is absorbed between the two.", "The transition across r²SCAN+U's least direct gap, at Γ, is weak: its Kane energy 2|p|²/m is 0.01 eV, as a mean over polarisations. That is summed over the 3 transitions within about 0.03 eV of the lowest. No transition at that point up to 3.0 eV higher has a mean Kane energy of 1 eV.", "Direct absorption that is under 1 per μm, but can still matter in a thick piece, begins at the least direct gap of 3.83 eV.", "Some polarisation reaches 1 per μm at 4.07 eV, and each has done so by 4.73 eV. But they don't all reach it at once until 5.63 eV.", "Up to 11 eV, the mean ε₂, smoothed, has peaks of 0.11 at 4.4 eV and 1.1 at 7.3 eV.", "The remaining notes are on the crystal's structure and ground state.", "Its opposed Fe moments are equal, as in an antiferromagnet, and it counts as ferrimagnetic only because no symmetry relates their sites."]}, "run_times": {"this_property": ["HSE06 single point with band energies (28 atoms, 18 k-points, bands at 8 k-points, spin-polarised): 1.7 min on 16 vCPUs (AMD EPYC).", "r²SCAN+U single point with independent-particle optics, 2 runs (28 atoms, 120 k-points, spin-polarised): 3.0 min (1 k-point for the optics, 63 empty bands) and 24 min (101 empty bands) on 16 vCPUs (AMD EPYC).", "Together these used 7.7 vCPU-hours."]}}